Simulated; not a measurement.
{"formula": "NbRhSb", "space_group": "F-43m", "property": "vacancy", "of": {"defect": "Rh vacancy", "charge": 0}, "method": {"name": "r²SCAN supercell, relaxed in a fixed cell", "program": "dft", "known_error": "In 25 pure metals the vacancy's energy was 0.3 eV from the measured one on average and up to 1.1 eV off; no alloy or metallic compound was checked, and of magnetic compounds only two oxides, whose O vacancies were 0.3 and 0.9 eV too high."}, "notes": ["The values leave out spin–orbit coupling.", "The remaining notes are on the crystal's structure and ground state.", "r²SCAN can give a metal moments that are too large, or that the real one lacks, and can choose the wrong order."], "caution": "The crystal's structure or ground state is in some doubt; see the notes after the results.", "values": {"formation_energy_with_its_atom_put_in_its_element_eV": null, "element_as": null, "change_of_net_moment_muB": null}, "structure": {"cell": {"a": 6.191}, "sites": [["Nb", "4a", 0, 0, 0], ["Rh", "4c", 0.25, 0.25, 0.25], ["Sb", "4b", 0.5, 0.5, 0.5]], "relaxed_in": "r²SCAN", "starting_structure": "a calculated one from the Materials Project"}, "ground_state": {"method": "r²SCAN", "program": "dft", "energy_above_hull_meV_per_atom": 160, "magnetic_order": "ferromagnetic"}, "notes_on_the_results": {"notes": ["Its energy isn't settled. It changes the moments of atoms over 5.1 Å away by up to 0.7 μB, so the supercell has left the crystal's magnetic state. In a supercell of 48 atoms that repeats every 10.7 Å, the calculation gave −0.33 eV for the vacancy, against fcc Rh (space group Fm-3m). The vacancy is set against the supercell relaxed without it, which lies 0.02 eV under the undistorted crystal. The cell's net moment changed by −14.85 μB. A lone vacancy's energy in this crystal may be very different, so nothing here counts as a value. A learned potential (PET-OMat) gave DFT its first guess.", "The remaining notes are on the crystal's structure and ground state.", "Learned potentials relaxed some other structures of this formula and put them higher, and DFT didn't calculate them, so one may still be lower."]}, "run_times": {"this_property": ["The learned potential PET-OMat, relaxations of a supercell with a vacancy (47 atoms, 1 defect position): 27 s on 16 vCPUs (AMD EPYC).", "r²SCAN relaxation in a fixed cell, 4 runs (3×3×3 k-mesh, spin-polarised): from 54 s (48 atoms, 5 steps) to 1.7 min (47 atoms, 5 steps) on 16 vCPUs (Intel Xeon), summing to 5.4 min.", "r²SCAN single point, 2 runs (3 atoms, spin-polarised): 7 s (432 k-points) and 18 s (3,456 k-points) on 4 vCPUs (Intel Xeon).", "r²SCAN single point, 4 runs (spin-polarised): from 41 s (47 atoms, 3×3×3 k-mesh) to 5.0 min (47 atoms, 6×6×6 k-mesh) on 16 vCPUs (Intel Xeon), summing to 12 min.", "Together these used 4.8 vCPU-hours.", "Its runs, timed or not, include those on the perfect crystal, but not any shared ones behind its element's energy."]}}